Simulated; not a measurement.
{"formula": "Cs2LiRhCl6", "space_group": "P-3m1", "property": "band gap", "method": {"name": "HSE06, without phonons or spin–orbit coupling, but for the values that name the coupling", "program": "dft", "known_error": "In our tests on 13 compounds of Ru, Rh or Os without moments, to which it gave under 2.3 eV, HSE06's gap was always wider than the measured one, by 0.35 eV on average."}, "notes": ["If this gap lies between the filled and the empty d levels of Rh, excitations within that shell can absorb light far below it."], "structure": {"cell": {"a": 7.099, "c": 5.964}, "sites": [["Cs", "2d", "1/3", "2/3", 0.246], ["Li", "1a", 0, 0, 0], ["Rh", "1b", 0, 0, 0.5], ["Cl", "6i", 0.1561, 0.8439, 0.7301]], "relaxed_in": "r²SCAN+rVV10", "starting_structure": "a calculated one, made by putting other elements into a structure from the Materials Project or the Crystallography Open Database and relaxing it with the learned potential PET-OMat"}, "values": {"band_gap_eV": 3.43, "gap_type": "indirect, but nearly direct", "valence_top_at": "M", "conduction_bottom_at": "L", "least_direct_gap_eV": 3.46, "least_direct_gap_at": "L", "band_gap_with_spin_orbit_eV": 3.41}, "ground_state": {"method": "r²SCAN+rVV10", "program": "dft", "energy_above_hull_meV_per_atom": 0, "band_gap_eV": 2.07, "magnetic_order": "none"}, "notes_on_the_results": {"notes": ["The gap with spin–orbit coupling is HSE06's, less the 0.02 eV that the coupling takes from the gap in r²SCAN on this structure."]}, "run_times": {"this_property": ["HSE06 single point with band energies (10 atoms, 48 k-points, bands at 2 k-points): 19 s on 16 vCPUs (Intel Xeon).", "r²SCAN single point, 2 runs (10 atoms): 8 s (48 k-points) and 10 s (189 k-points) on 4 vCPUs (Intel Xeon).", "r²SCAN single point with band energies, 2 runs (10 atoms, 48 k-points): 14 s (bands at 56 k-points) and 15 s (bands at 80 k-points) on 4 vCPUs (Intel Xeon).", "r²SCAN+SOC single point with band energies (10 atoms, 48 k-points, with a search for the band edges over many further k-points): 9 s on 16 vCPUs (Intel Xeon).", "Together these used 11 vCPU-minutes.", "Of these, the runs added for a study of the band edges with spin–orbit coupling (methods run: r²SCAN, r²SCAN+SOC) used 5.5 vCPU-minutes.", "A calculation may also rest on runs that weren't added for it."]}}